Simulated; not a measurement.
{"formula": "Ba2NF", "space_group": "P-3m1", "property": "band gap under pressure", "method": {"name": "r²SCAN, from cells of slightly less and more volume with the shape and atoms relaxed, at 0 K", "program": "dft", "known_error": "In our tests of r²SCAN on nine mostly stiff crystals without moments, the gap's dE/d ln V was on average 1.0 eV from the measured one and its dE/dP 7 meV per GPa, though a soft crystal's error per GPa can be many times that."}, "notes": ["The remaining notes are on the crystal's structure and ground state.", "The gap in r²SCAN is typically 20 to 30% too narrow, by our tests."], "caution": "Some of these results are doubtful; see the notes after them.", "structure": {"cell": {"a": 3.87, "c": 6.851}, "sites": [["Ba", "2d", "1/3", "2/3", 0.2251], ["N", "1a", 0, 0, 0], ["F", "1b", 0, 0, 0.5]], "relaxed_in": "r²SCAN", "starting_structure": "a calculated one from the Alexandria database"}, "values": {"gap_slope_with_pressure_meV_per_GPa": -5.0, "gap_slope_with_log_volume_eV": 0.26, "least_direct_gap_slope_with_log_volume_eV": 0.58, "hydrostatic_bulk_modulus_GPa": 50.7}, "ground_state": {"method": "r²SCAN", "program": "dft", "energy_above_hull_meV_per_atom": 0, "band_gap_eV": 1.83, "magnetic_order": "none"}, "notes_on_the_results": {"notes": ["With 2% less and more volume (steps of 0.02 in ln V), and the shape and atoms relaxed, the pressure changes by +1.06 and −0.96 GPa, which is a bulk modulus of 50.7 GPa. Each 1% of volume changes a by 0.32% and c by 0.36%.", "The r²SCAN gap changes by −5 meV when squeezed and by +5 meV when stretched, so dE/d ln V is 0.26 eV and dE/dP is −5.0 meV per GPa.", "The least direct gap changes by −13 meV when squeezed and by +11 meV when stretched, so its dE/d ln V is 0.58 eV and its dE/dP is −11.4 meV per GPa.", "A slope of under 1 eV in the volume is within the method's error, so even its sign is unsure."]}, "run_times": {"this_property": ["r²SCAN relaxation in a fixed cell, 5 runs (4 atoms, 450 k-points): from 12 s (1 step) to 17 s (3 steps) on 4 vCPUs (Intel Xeon), summing to 76 s.", "r²SCAN single point with band energies, 3 runs (4 atoms, 144 k-points, bands at 53 k-points): 8 to 9 s each on 4 vCPUs (Intel Xeon), summing to 25 s.", "Together these used 6.7 vCPU-minutes."]}}